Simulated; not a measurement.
{"formula": "EuCm3V4O16", "space_group": "C222", "property": "magnetic ordering temperature, exchange couplings and magnons", "method": {"name": "r²SCAN+U (U = 5.4 eV on Eu) linear response, with a classical Monte Carlo", "program": "The DFT code and UppASD 6.0.2", "known_error": "Our tests had too few crystals with such spins to give its error."}, "notes": ["These values belong to the calculated collinear order, which may well not be the real one, and another order would have others.", "The spins are turned slightly, with all the electrons free to relax, and the energy is mapped on E = −Σ J e·e over pairs of unit vectors, so a positive J favours parallel spins.", "The response is on a k-mesh of 75 points, with 252 empty bands and a smearing of 0.05 eV.", "The Curie–Weiss temperature is much rougher than an ordering temperature, and can have the wrong sign where couplings compete.", "The model leaves out the spins' dipolar energy, which matters where they order at a few kelvin.", "With a U the couplings and magnons may still be too strong. Classical spins order too low, which can hide that in the temperature.", "An element's sites are numbered as they come in the structure.", "The remaining notes are on the crystal's structure and ground state.", "Nearly all the compounds of Cm from which the hull is built are copies of like elements' compounds, so a missing competing phase is likelier than usual.", "r²SCAN puts Eu's filled 4f levels too high, which narrows the gap of a compound of divalent Eu or closes it, and its volume can be 5% too small. It also binds trivalent Eu too weakly, by about 0.6 eV for each Eu atom beyond its usual error, in our test against measurement.", "The ground state's two gaps alone don't show whether spin–orbit coupling has inverted the bands.", "Beside the open 4f shell of trivalent Ce, Eu or Yb, the gap in r²SCAN usually opens at the 4f levels, and was 4 to 8 times too narrow in our tests on five oxides.", "With spin–orbit coupling a gap in r²SCAN is usually too narrow, unless the bands are inverted, so it needn't be nearer the real one than the gap without.", "r²SCAN can choose the wrong magnetic order, or give one to a crystal that really has none."], "caution": "Some of these results are doubtful; see the notes after them.", "values": {"curie_temperature_K": null}, "structure": {"cell": {"a": 6.401, "b": 10.299, "c": 10.314}, "sites": [["Eu", "2a", 0, 0, 0], ["Cm", "2c", 0.5, 0, 0.5], ["Cm", "4k", 0.25, 0.25, 0.2489], ["V", "2b", 0, 0.5, 0], ["V", "2d", 0, 0, 0.5], ["V", "4k", 0.25, 0.25, 0.7513], ["O", "8l", 0.0809, 0.3408, 0.6603], ["O", "8l", 0.0803, 0.1591, 0.8416], ["O", "8l", 0.1704, 0.4092, 0.0898], ["O", "8l", 0.1694, 0.0908, 0.4094]], "relaxed_in": "r²SCAN", "starting_structure": "a guess, made by putting other elements into another crystal's structure, with its cell estimated from like compounds, by learned potentials and a fit to DFT's volumes"}, "ground_state": {"method": "r²SCAN", "program": "dft", "energy_above_hull_meV_per_atom": 0, "magnetic_order": "ferrimagnetic", "kind_of_order_is_decided_in_this_method": false}, "notes_on_the_results": {"notes": ["None of the figures below is given as a value, since its Eu has the moment of the trivalent ion, whose real orbital moment cancels its spin, so that the real crystal may lack the model's spins on Eu.", "Because of the f moments of Cm, none of the figures below is given as a value.", "In this calculation it is an insulator. Its spins are Eu 6.00, Cm1 6.99 and Cm2 6.99 μB, with what they induce around them. Spin–orbit coupling is left out, and the functional describes the f moments of Cm badly, so what follows may be far from the truth.", "The chief couplings in meV, each with the first atom's number of such neighbours and how their spins lie: Eu–Cm2 −0.40 (4 at 3.97 Å, parallel); Cm1–Cm2 −2.70 (4 at 3.99 Å, opposed), −0.10 (4 at 6.03 Å, opposed).", "All of one atom's couplings add up to: Eu −1.88, Cm1 +10.9, Cm2 +4.42 meV. In such a sum each counts as positive where it favours this order. The model fades them out between 7 and 14 Å, and each sum is of the faded ones, though the chief couplings are given whole. In the model, parallel spins lie 5.5 meV per spin above this order, with the structure held.", "Cooled in UppASD, the model ends in another collinear order, 0.95 meV per spin below this order. That gain is 29.9% of the cooled state's energy. In that state the Eu–Cm2 pairs at 3.97 Å that are parallel in this order have a mean cosine of −1.00, and the Eu–Cm1 pairs at 7.29 Å that are opposed in this order have a mean cosine of +1.00.", "In a classical Monte Carlo (UppASD) the cooled state orders at 13 K, against 30 K in mean field. That state isn't the collinear order that was calculated. Couplings from small turns may not hold so far from the calculated order, so they suggest only that turning some spins would lower it. The Curie–Weiss temperature is −26 K for these classical spins. In a ferrimagnet the Curie–Weiss temperature describes only the susceptibility far above the transition, and says little about the transition itself.", "In our tests this response put near neighbours' couplings up to about 4 meV too far in favour of the order that it started from. With couplings as weak as these, that can decide whether the order is stable, and raise its temperature and its magnons' energies and speeds.", "With the same couplings, quantum spins that all had one S would have mean-field and Curie–Weiss temperatures (S + 1)/S times as large as these classical ones. But the model's moments differ in size, and if the real spins do too, no such factor holds.", "The remaining notes are on the crystal's structure and ground state.", "Its Eu has a moment of about 6 μB, which marks it as trivalent, or nearly so. The real trivalent ion has no moment in its ground state, since its orbital moment, which is left out here, cancels its spin. r²SCAN also puts its one empty majority-spin 4f level at or just above the Fermi level, which closes any real gap or makes it far too narrow.", "The magnetic order is undecided, since the lowest states are too close to rank with confidence.", "The gap depends on the order: in r²SCAN and on the same k-points, another state, with opposed spins and no net moment, has a gap that is 0.06 eV narrower."]}, "run_times": {"this_property": ["r²SCAN+U single point (24 atoms, 48 k-points, spin-polarised, light settings): 2.0 min on 4 vCPUs (Intel Xeon).", "r²SCAN+U single point with exchange couplings (24 atoms, 75 k-points, spin-polarised): 15 min on 16 vCPUs (Intel Xeon).", "UppASD, classical Heisenberg Monte Carlo temperature scan with the model's ground state (4 spins and 268 couplings per cell, supercells of some thousands of spins): 31 s on 16 vCPUs (AMD EPYC).", "Together these used 4.2 vCPU-hours."]}}